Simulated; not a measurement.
{"formula": "Fr2RuO2F4", "space_group": "C2/m", "property": "spin–orbit splittings at the band edges", "method": {"name": "r²SCAN with spin–orbit coupling", "program": "dft", "known_error": "In our tests on 11 semiconductors with no atom heavier than tellurium, r²SCAN's split-off energies were typically 5% under the measured ones (in Carrier and Wei, arXiv:cond-mat/0403409), while its gaps are usually too narrow, and its spin splittings have had only one test against measurement (Sakano et al., arXiv:1205.3005)."}, "notes": ["The bands, and so the gap, were made self-consistent with spin–orbit coupling, with no atom moved.", "The crystal has an inversion, which with time reversal keeps every level twofold, so no band's spins are split.", "Coordinates of k are in the reciprocal axes of the conventional cell.", "The remaining notes are on the crystal's structure and ground state.", "Nearly all the compounds of Fr from which the hull is built are copies of like elements' compounds, so a missing competing phase is likelier than usual.", "The gap in r²SCAN is typically 20 to 30% too narrow, by our tests."], "structure": {"cell": {"a": 10.9, "b": 6.446, "c": 5.065, "beta": 89.89}, "sites": [["Fr", "4i", 0.3373, 0, 0.7036], ["Ru", "2a", 0, 0, 0], ["O", "4i", 0.1223, 0, 0.2127], ["F", "8j", 0.0806, 0.2225, 0.7938]], "relaxed_in": "r²SCAN", "starting_structure": "a guess, made by putting other elements into another crystal's structure, with its cell estimated from like compounds, by learned potentials and a fit to DFT's volumes"}, "values": {"r²SCAN_gap_without_the_coupling_eV": 1.4, "r²SCAN_gap_with_the_coupling_eV": 1.39, "valence_top_at": "near k = (0.02, 0.15, −0.25)", "conduction_bottom_at": "zone-boundary point k = (0.5, 0.5, 0.5)", "valence_spin_splitting_meV": 0, "valence_spin_splitting_coefficient_α_eV_Å": 0, "conduction_spin_splitting_meV": 0, "conduction_spin_splitting_coefficient_α_eV_Å": 0}, "ground_state": {"method": "r²SCAN", "program": "dft", "energy_above_hull_meV_per_atom": 0, "magnetic_order": "none"}, "notes_on_the_results": {"notes": ["Without the coupling, neither edge is a threefold level that lies clear of the other bands, so no split-off energy is given."]}, "run_times": {"this_property": ["r²SCAN+SOC single point with band energies (9 atoms, 50 k-points, with a search for the band edges over many further k-points): 3.2 min on 16 vCPUs (Intel Xeon)."]}}